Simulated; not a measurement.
{"formula": "TlCuBr5", "space_group": "C2/c", "property": "Bader charges", "method": {"name": "r²SCAN+U+rVV10 (U = 3 eV on Cu), with Bader's analysis of the density", "program": "our DFT code", "known_error": "In our tests on over 100 crystals, our DFT code's and VASP's mean charges of an element differed by 0.01 e in the median, and by about 0.3 e at most, in perchlorates, where our DFT code's match a calculation with all the electrons."}, "notes": ["A Bader charge is not an oxidation state: in a salt it's usually smaller, and in an alloy it also counts how the atoms share the space.", "Our own script averages the atoms' charges, and gives any maximum of the density on a bond between two like atoms of a non-metal or metalloid to those atoms.", "The values leave out spin–orbit coupling.", "The remaining notes are on the crystal's structure and ground state.", "In our tests on five chlorides and bromides, the gap in r²SCAN with a U was up to 1.5 eV too narrow.", "r²SCAN+U+rVV10 can choose the wrong magnetic order, or give one to a crystal that really has none.", "Where Cu is beyond divalent, the gap and the moments can be false: r²SCAN with a U gave both to LaCuO₃, whose films are paramagnetic metals (Wang et al., arXiv:2504.07369, 2025)."], "caution": "The crystal's structure or ground state is in some doubt; see the notes after the results.", "values": {"mean_charges_e": {"Tl": 1.11, "Cu": 0.77, "Br": -0.38}, "mean_basin_volumes_Å3": {"Tl": 22.0, "Cu": 12.3, "Br": 36.7}}, "structure": {"cell": {"a": 11.555, "b": 8.477, "c": 10.197, "beta": 115.92}, "sites": [["Tl", "4e", 0, 0.3512, 0.25], ["Cu", "4a", 0, 0, 0], ["Br", "4e", 0, 0.0231, 0.25], ["Br", "8f", 0.0182, 0.2736, 0.9899], ["Br", "8f", 0.2173, 0.4945, 0.3639]], "relaxed_in": "r²SCAN+U+rVV10 (U = 3 eV on Cu)", "starting_structure": "a calculated one from the Alexandria database"}, "ground_state": {"method": "r²SCAN+U+rVV10", "program": "our DFT code", "energy_above_hull_meV_per_atom": 97, "magnetic_order": "antiferromagnetic"}, "notes_on_the_results": {"notes": ["The basins leave out 3% of the cell, where the density is under 0.001 electrons per bohr³.", "The remaining notes are on the crystal's structure and ground state.", "The crystal's relaxation moved far from the starting structure.", "The crystal's strongest bonds, judged by their lengths, formed chains before its relaxation, and now form a three-dimensional network.", "The ground state's band edges weren't searched for again with spin–orbit coupling, so its gap with that may be too wide."]}, "run_times": {"this_property": ["Our DFT code, r²SCAN+U+rVV10 single point with Bader charges (28 atoms, 48 k-points, spin-polarised): 99 s on 16 vCPUs (Intel Xeon)."]}}